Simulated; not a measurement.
{"material": "amorphous Sc₀.₇Si₀.₃O₁.₆₅ on InGaAs₂", "family": "amorphous insulators on silicon, germanium and other cubic channels", "design": {"channel": "InGaAs2", "host": "Sc", "guest": "Si", "share": 0.3, "nitrogen": 0}, "what": "one periodic stack of amorphous Sc₀.₇Si₀.₃O₁.₆₅ and InGaAs₂(001), with two interfaces", "formula": "Ga24In24Sc40As40O106Si17", "method": "A stack is periodic, with two abrupt interfaces on InGaAs₂(001), and has no native oxide, interlayer, hydrogen or fixed charge. Both of the channel's faces end in Ga and In. The insulator has just enough extra anions to take the electrons of the faces' cut bonds. The channel is an unstrained, ordered cell of eight atoms, and not a random alloy. The insulator was melted and quenched between the faces by the learned potential PET-MAD, with every mass set to 25 u, under restraints that keep the channel whole, its back bonds free of anions, the anions apart and the film unpolarised. Then r²SCAN relaxed it for up to about eight steps at one k-point, with the channel's inner planes held, and lined up the two sides by the potentials at their atoms. The insulator's edges are medians over 6 cells of the glass alone, which PET-MAD quenched and r²SCAN relaxed. They are from PBE0 with 1/ε∞ of exact exchange, in one snapshot of PET-MAD's zero-point and 300 K vibrations. The channel's edges are HSE06's at r²SCAN's lattice, with the valence edge raised as spin–orbit coupling raises r²SCAN's. The code is our DFT code, but for the channel's lattice and spin–orbit shift and the glass's ε∞, which are VASP's.", "check_against_measurements": {"summary": "This method failed its check, against internal photoemission from one group on 12 channels and photoemission from seven groups on silicon. Between channels, a change in the insulator's conduction edge over the channel's valence edge was 0.68 eV off (root mean square), where 0.5 was allowed and predicting no change gives 0.70. A change of insulator was 0.69 eV off for electrons, against 0.64, and 0.87 for holes, against 0.92. Without silica, both were about twice as far off as predicting no change. Against internal photoemission, the conduction edges of insulators other than silica lay 0.5 eV too low on silicon, on average, and 0.5 eV too high on germanium. Barriers for holes were 0.7 eV too high on average, and Al₂O₃'s and HfO₂'s on silicon 0.9 to 2.3 eV too high. Nine of the alloy channels weren't compared, SiGe among them. The channel's gap, which the barrier for electrons subtracts, is unchecked, as are the density, the permittivity and the bonds.", "properties": {}}, "caveats": ["The potential feels no long-range field, and it sets where the ions near the interface end up, and so the interface's dipole. Melting eight pairs again in r²SCAN moved their mean barriers by up to 0.7 eV, and the standard errors leave that out.", "A stack has a gap if r²SCAN gives it over 0.3 eV at its one k-point. The others are averaged in, and the mean is unsound if they are the majority.", "By our own rule, a cell is partly crystallised if its cations' strongest Bragg peak is over half a perfect crystal's. Glassy ones have 0.15 to 0.4 of it, and some lie between.", "The hybrid's gaps of these glasses can miss those of real films by about 2 eV either way. Silica's is 9.9 eV against a measured 8.9 (Afanas'ev and Stesmans, 2000)."], "this_stack": {"electron_barrier_ev": 3.168, "hole_barrier_ev": 3.15, "r2scan_gap_at_one_k_point_ev": 1.556}, "mean_of_all_stacks": {"electron_barrier_ev": 3.432, "hole_barrier_ev": 2.887, "percent_with_a_gap": 100.0}, "partly_crystallised": false, "strongest_bragg_peak_of_the_cations": 0.149, "mean_atom_of_the_channel_faces": {"bonds_to_insulator_anions": 2.062, "bonds_to_insulator_cations": 0.25, "bonds_along_the_face": 0.0, "share_with_under_four_bonds": 0.0}, "largest_force_left_ev_angstrom": 0.056, "quench_ps": 13.8, "structure_from_learned_potential": {"lattice_angstrom": [[11.782, 0.0, 0.0], [0.0, 11.782, 0.0], [0.0, 0.0, 32.589]], "sites_fractional": [["Ga", 0.0512, 0.0139, 0.458], ["In", 0.2683, 0.2469, 0.4556], ["Ga", 0.0341, 0.52, 0.4453], ["In", 0.2459, 0.7497, 0.444], ["Ga", 0.5242, 0.0181, 0.4497], ["In", 0.7464, 0.255, 0.4558], ["Ga", 0.4633, 0.5147, 0.4536], ["In", 0.7658, 0.7616, 0.4639], ["As", 0.1254, 0.3649, 0.408], ["As", 0.403, 0.1363, 0.4052], ["As", 0.1156, 0.8825, 0.4031], ["As", 0.3833, 0.6318, 0.4005], ["As", 0.6077, 0.3841, 0.4114], ["As", 0.8976, 0.1278, 0.4153], ["As", 0.622, 0.8655, 0.4113], ["As", 0.8906, 0.6374, 0.4095], ["Ga", 0.001, 0.2479, 0.3633], ["In", 0.2596, 0.009, 0.3621], ["Ga", 0.0001, 0.7524, 0.3605], ["In", 0.2478, 0.4961, 0.3607], ["Ga", 0.5095, 0.2606, 0.3605], ["In", 0.7568, 0.0019, 0.3659], ["Ga", 0.5076, 0.7545, 0.3606], ["In", 0.7515, 0.5038, 0.3649], ["As", 0.1151, 0.125, 0.3163], ["As", 0.385, 0.375, 0.3163], ["As", 0.1151, 0.625, 0.3163], ["As", 0.385, 0.875, 0.3163], ["As", 0.6151, 0.125, 0.3163], ["As", 0.885, 0.375, 0.3163], ["As", 0.6151, 0.625, 0.3163], ["As", 0.885, 0.875, 0.3163], ["Ga", 0.0, 0.0, 0.2711], ["In", 0.25, 0.25, 0.2711], ["Ga", 0.0, 0.5, 0.2711], ["In", 0.25, 0.75, 0.2711], ["Ga", 0.5, 0.0, 0.2711], ["In", 0.75, 0.25, 0.2711], ["Ga", 0.5, 0.5, 0.2711], ["In", 0.75, 0.75, 0.2711], ["As", 0.1151, 0.375, 0.226], ["As", 0.385, 0.125, 0.226], ["As", 0.1151, 0.875, 0.226], ["As", 0.385, 0.625, 0.226], ["As", 0.6151, 0.375, 0.226], ["As", 0.885, 0.125, 0.226], ["As", 0.6151, 0.875, 0.226], ["As", 0.885, 0.625, 0.226], ["Ga", 0.0, 0.25, 0.1808], ["In", 0.25, 0.0, 0.1808], ["Ga", 0.0, 0.75, 0.1808], ["In", 0.25, 0.5, 0.1808], ["Ga", 0.5, 0.25, 0.1808], ["In", 0.75, 0.0, 0.1808], ["Ga", 0.5, 0.75, 0.1808], ["In", 0.75, 0.5, 0.1808], ["As", 0.1151, 0.125, 0.1356], ["As", 0.385, 0.375, 0.1356], ["As", 0.1151, 0.625, 0.1356], ["As", 0.385, 0.875, 0.1356], ["As", 0.6151, 0.125, 0.1356], ["As", 0.885, 0.375, 0.1356], ["As", 0.6151, 0.625, 0.1356], ["As", 0.885, 0.875, 0.1356], ["Ga", 0.0046, 0.9944, 0.0901], ["In", 0.2485, 0.2497, 0.0875], ["Ga", 0.0045, 0.4935, 0.0906], ["In", 0.2464, 0.7511, 0.0913], ["Ga", 0.4993, 0.0029, 0.0899], ["In", 0.7506, 0.2506, 0.0892], ["Ga", 0.4983, 0.5017, 0.0926], ["In", 0.7471, 0.7557, 0.0899], ["As", 0.1047, 0.3664, 0.0407], ["As", 0.3839, 0.1207, 0.041], ["As", 0.1189, 0.8729, 0.0433], ["As", 0.3781, 0.6186, 0.0489], ["As", 0.6143, 0.3872, 0.048], ["As", 0.889, 0.1169, 0.0466], ["As", 0.6096, 0.8767, 0.0425], ["As", 0.9038, 0.639, 0.0482], ["Ga", 0.9629, 0.2545, 0.9961], ["In", 0.2579, 0.9801, 0.9944], ["Ga", 0.0357, 0.7262, 0.9976], ["In", 0.2403, 0.5036, 0.002], ["Ga", 0.5174, 0.2395, 0.0031], ["In", 0.7346, 0.0226, 0.0021], ["Ga", 0.4638, 0.765, 0.0054], ["In", 0.7728, 0.5119, 0.0095], ["O", 0.4942, 0.1625, 0.5824], ["O", 0.2382, 0.0541, 0.8823], ["O", 0.4245, 0.9491, 0.6618], ["Sc", 0.7983, 0.2889, 0.5506], ["O", 0.2994, 0.8093, 0.5006], ["Sc", 0.6063, 0.9022, 0.6691], ["O", 0.8031, 0.9405, 0.7677], ["Si", 0.5711, 0.2271, 0.6165], ["O", 0.572, 0.0202, 0.8111], ["Sc", 0.6321, 0.9169, 0.7634], ["Sc", 0.3029, 0.2025, 0.5823], ["O", 0.3989, 0.4296, 0.7152], ["O", 0.1595, 0.643, 0.9761], ["Sc", 0.3758, 0.2849, 0.6868], ["O", 0.1625, 0.9956, 0.6416], ["Sc", 0.8505, 0.0193, 0.7073], ["O", 0.5117, 0.1916, 0.8586], ["O", 0.3058, 0.031, 0.5661], ["O", 0.8092, 0.9131, 0.4962], ["O", 0.6696, 0.9846, 0.5522], ["O", 0.3642, 0.3746, 0.5681], ["O", 0.6561, 0.174, 0.9864], ["O", 0.9485, 0.8844, 0.5969], ["O", 0.0058, 0.668, 0.5416], ["O", 0.2952, 0.6421, 0.8894], ["O", 0.7787, 0.6128, 0.7434], ["O", 0.5685, 0.7459, 0.6489], ["O", 0.8412, 0.3533, 0.9931], ["O", 0.757, 0.9484, 0.6491], ["Sc", 0.52, 0.3419, 0.8935], ["Sc", 0.5358, 0.885, 0.8527], ["O", 0.4591, 0.6444, 0.7187], ["O", 0.1535, 0.592, 0.8109], ["Si", 0.411, 0.3514, 0.5211], ["O", 0.2556, 0.1949, 0.804], ["Sc", 0.8853, 0.7822, 0.7462], ["Sc", 0.2969, 0.5314, 0.8363], ["O", 0.1533, 0.6125, 0.4642], ["O", 0.2751, 0.41, 0.9511], ["O", 0.2614, 0.0192, 0.7168], ["O", 0.793, 0.3813, 0.7549], ["O", 0.142, 0.4678, 0.5749], ["Sc", 0.0235, 0.5264, 0.8492], ["Si", 0.242, 0.9193, 0.8732], ["O", 0.1715, 0.7743, 0.6795], ["Sc", 0.1671, 0.1219, 0.6821], ["O", 0.7069, 0.5059, 0.949], ["O", 0.7409, 0.0999, 0.8507], ["O", 0.1456, 0.0788, 0.9657], ["O", 0.6537, 0.0849, 0.4759], ["O", 0.6498, 0.2386, 0.7978], ["O", 0.3463, 0.5594, 0.6513], ["O", 0.0091, 0.4758, 0.4988], ["Si", 0.9753, 0.425, 0.6623], ["O", 0.1897, 0.2574, 0.8962], ["Si", 0.6189, 0.1382, 0.8313], ["Sc", 0.8817, 0.9644, 0.8292], ["O", 0.8691, 0.3355, 0.6711], ["Sc", 0.6314, 0.5246, 0.5284], ["Sc", 0.6259, 0.6473, 0.9257], ["O", 0.0832, 0.9334, 0.5065], ["O", 0.0744, 0.3559, 0.6373], ["O", 0.423, 0.6132, 0.8081], ["O", 0.7383, 0.7782, 0.9403], ["Sc", 0.4201, 0.7194, 0.5359], ["O", 0.0657, 0.3088, 0.7724], ["O", 0.7215, 0.302, 0.899], ["O", 0.5108, 0.6153, 0.4942], ["O", 0.5705, 0.7856, 0.8002], ["Sc", 0.3015, 0.5105, 0.5962], ["O", 0.9415, 0.8775, 0.7006], ["Sc", 0.6309, 0.6519, 0.7008], ["Sc", 0.7009, 0.3267, 0.9588], ["O", 0.0242, 0.4422, 0.7083], ["Si", 0.7223, 0.2617, 0.7567], ["Si", 0.074, 0.3495, 0.5864], ["O", 0.3526, 0.373, 0.8741], ["O", 0.73, 0.7385, 0.5942], ["O", 0.1443, 0.2424, 0.571], ["Sc", 0.1036, 0.7589, 0.8073], ["Si", 0.2046, 0.286, 0.7719], ["O", 0.2322, 0.2534, 0.7243], ["Si", 0.3899, 0.9943, 0.7078], ["O", 0.9957, 0.1246, 0.7], ["O", 0.6128, 0.938, 0.9016], ["O", 0.0517, 0.6882, 0.7445], ["Sc", 0.8853, 0.5401, 0.534], ["O", 0.1554, 0.4749, 0.8835], ["Si", 0.3625, 0.5514, 0.6999], ["Sc", 0.1412, 0.6857, 0.915], ["O", 0.2818, 0.2072, 0.6442], ["O", 0.2453, 0.4132, 0.7864], ["O", 0.6658, 0.5655, 0.647], ["Si", 0.7371, 0.8976, 0.915], ["Sc", 0.1035, 0.498, 0.7592], ["O", 0.9534, 0.2075, 0.9414], ["Sc", 0.9525, 0.2723, 0.7256], ["Sc", 0.7679, 0.4362, 0.6289], ["Sc", 0.8335, 0.1443, 0.9016], ["O", 0.7297, 0.6443, 0.8741], ["O", 0.455, 0.1275, 0.7105], ["O", 0.7147, 0.5075, 0.8128], ["O", 0.3723, 0.8587, 0.9739], ["Sc", 0.5824, 0.6253, 0.8344], ["O", 0.2366, 0.5875, 0.7212], ["O", 0.9048, 0.5185, 0.8902], ["O", 0.169, 0.8178, 0.5946], ["O", 0.9823, 0.7365, 0.9451], ["O", 0.6333, 0.2595, 0.7182], ["O", 0.8202, 0.869, 0.8753], ["O", 0.3553, 0.4224, 0.4813], ["Sc", 0.2988, 0.9125, 0.6128], ["O", 0.9511, 0.8262, 0.8011], ["O", 0.4392, 0.992, 0.496], ["O", 0.4919, 0.6787, 0.9595], ["O", 0.247, 0.7761, 0.7605], ["O", 0.7619, 0.6277, 0.505], ["O", 0.3767, 0.8893, 0.8676], ["O", 0.9145, 0.5248, 0.6376], ["O", 0.7927, 0.0052, 0.9403], ["Sc", 0.4921, 0.0067, 0.5534], ["O", 0.501, 0.3117, 0.6454], ["Sc", 0.4154, 0.7453, 0.7674], ["O", 0.5451, 0.619, 0.5762], ["Sc", 0.2616, 0.9779, 0.5083], ["O", 0.6762, 0.805, 0.7166], ["Sc", 0.8787, 0.7032, 0.8981], ["O", 0.7741, 0.3769, 0.5009], ["O", 0.4409, 0.8555, 0.575], ["Sc", 0.1386, 0.5757, 0.5244], ["O", 0.9426, 0.3549, 0.5712], ["O", 0.8227, 0.1723, 0.7476], ["Si", 0.5894, 0.1427, 0.6979], ["O", 0.6543, 0.0328, 0.7159], ["O", 0.5201, 0.3184, 0.9527], ["O", 0.9374, 0.5147, 0.7931], ["O", 0.5439, 0.3789, 0.5199], ["O", 0.8167, 0.1357, 0.5234], ["O", 0.2959, 0.6185, 0.5516], ["O", 0.6903, 0.2824, 0.6009], ["Si", 0.8067, 0.5099, 0.7757], ["Sc", 0.7507, 0.4711, 0.8764], ["O", 0.6084, 0.1243, 0.6495], ["O", 0.7548, 0.4832, 0.5708], ["O", 0.3548, 0.2262, 0.513], ["O", 0.1681, 0.8893, 0.8343], ["Sc", 0.0611, 0.8681, 0.6468], ["Sc", 0.0924, 0.1238, 0.914], ["Si", 0.1753, 0.7166, 0.723], ["Sc", 0.3864, 0.7611, 0.9167], ["Si", 0.6263, 0.6663, 0.6129], ["Sc", 0.317, 0.1891, 0.857], ["O", 0.1877, 0.0905, 0.4681], ["O", 0.4592, 0.9084, 0.739], ["O", 0.0305, 0.6919, 0.8655], ["O", 0.5713, 0.4942, 0.8789], ["Sc", 0.7835, 0.8939, 0.5934], ["O", 0.2102, 0.8431, 0.9137], ["Si", 0.2383, 0.3833, 0.9056], ["O", 0.5267, 0.7283, 0.8807], ["Sc", 0.0488, 0.8283, 0.553], ["Si", 0.7406, 0.0266, 0.5107], ["O", 0.9603, 0.0713, 0.8715]]}, "structure_after_r2scan": {"lattice_angstrom": [[11.782, 0.0, 0.0], [0.0, 11.782, 0.0], [0.0, 0.0, 32.589]], "sites_fractional": [["Ga", 0.0413, 0.016, 0.4559], ["In", 0.2628, 0.2482, 0.4547], ["Ga", 0.0319, 0.5172, 0.4428], ["In", 0.2357, 0.7476, 0.4408], ["Ga", 0.5155, 0.0173, 0.4505], ["In", 0.7417, 0.2498, 0.4529], ["Ga", 0.4606, 0.5183, 0.4591], ["In", 0.7568, 0.753, 0.462], ["As", 0.1234, 0.3635, 0.4059], ["As", 0.3998, 0.137, 0.4051], ["As", 0.1095, 0.8845, 0.4013], ["As", 0.3848, 0.6301, 0.4022], ["As", 0.6031, 0.3844, 0.4122], ["As", 0.8937, 0.1267, 0.4134], ["As", 0.6152, 0.8643, 0.4112], ["As", 0.8877, 0.6366, 0.4084], ["Ga", 0.9998, 0.247, 0.3621], ["In", 0.2586, 0.0083, 0.3621], ["Ga", 0.9984, 0.7511, 0.3599], ["In", 0.2496, 0.497, 0.3612], ["Ga", 0.509, 0.2604, 0.3607], ["In", 0.7529, 0.9985, 0.3661], ["Ga", 0.5045, 0.752, 0.3606], ["In", 0.7487, 0.5011, 0.3653], ["As", 0.1151, 0.125, 0.3163], ["As", 0.385, 0.375, 0.3163], ["As", 0.1151, 0.625, 0.3163], ["As", 0.385, 0.875, 0.3163], ["As", 0.6151, 0.125, 0.3163], ["As", 0.885, 0.375, 0.3163], ["As", 0.6151, 0.625, 0.3163], ["As", 0.885, 0.875, 0.3163], ["Ga", 0.0, 0.0, 0.2711], ["In", 0.25, 0.25, 0.2711], ["Ga", 0.0, 0.5, 0.2711], ["In", 0.25, 0.75, 0.2711], ["Ga", 0.5, 0.0, 0.2711], ["In", 0.75, 0.25, 0.2711], ["Ga", 0.5, 0.5, 0.2711], ["In", 0.75, 0.75, 0.2711], ["As", 0.1151, 0.375, 0.226], ["As", 0.385, 0.125, 0.226], ["As", 0.1151, 0.875, 0.226], ["As", 0.385, 0.625, 0.226], ["As", 0.6151, 0.375, 0.226], ["As", 0.885, 0.125, 0.226], ["As", 0.6151, 0.875, 0.226], ["As", 0.885, 0.625, 0.226], ["Ga", 0.0, 0.25, 0.1808], ["In", 0.25, 0.0, 0.1808], ["Ga", 0.0, 0.75, 0.1808], ["In", 0.25, 0.5, 0.1808], ["Ga", 0.5, 0.25, 0.1808], ["In", 0.75, 0.0, 0.1808], ["Ga", 0.5, 0.75, 0.1808], ["In", 0.75, 0.5, 0.1808], ["As", 0.1151, 0.125, 0.1356], ["As", 0.385, 0.375, 0.1356], ["As", 0.1151, 0.625, 0.1356], ["As", 0.385, 0.875, 0.1356], ["As", 0.6151, 0.125, 0.1356], ["As", 0.885, 0.375, 0.1356], ["As", 0.6151, 0.625, 0.1356], ["As", 0.885, 0.875, 0.1356], ["Ga", 0.0024, 0.9965, 0.0901], ["In", 0.2456, 0.2521, 0.0872], ["Ga", 0.0024, 0.4951, 0.0902], ["In", 0.244, 0.753, 0.0911], ["Ga", 0.4974, 0.0029, 0.0896], ["In", 0.7488, 0.2524, 0.0895], ["Ga", 0.4956, 0.504, 0.0925], ["In", 0.7443, 0.7579, 0.0897], ["As", 0.0994, 0.3672, 0.0399], ["As", 0.3792, 0.1206, 0.0411], ["As", 0.1128, 0.8732, 0.0432], ["As", 0.3739, 0.6194, 0.0483], ["As", 0.6102, 0.3871, 0.0476], ["As", 0.8857, 0.1191, 0.046], ["As", 0.6043, 0.8758, 0.0415], ["As", 0.8989, 0.6394, 0.0478], ["Ga", 0.9547, 0.2558, 0.9945], ["In", 0.25, 0.9834, 0.9945], ["Ga", 0.0269, 0.728, 0.9969], ["In", 0.2326, 0.5083, 0.0012], ["Ga", 0.5116, 0.2397, 0.0034], ["In", 0.7289, 0.0244, 0.0025], ["Ga", 0.4535, 0.7675, 0.0042], ["In", 0.7667, 0.5126, 0.0089], ["O", 0.4815, 0.1628, 0.5818], ["O", 0.2209, 0.0537, 0.8803], ["O", 0.3988, 0.9477, 0.6591], ["Sc", 0.7953, 0.275, 0.5515], ["O", 0.2822, 0.8173, 0.4967], ["Sc", 0.5747, 0.8909, 0.6666], ["O", 0.7837, 0.9409, 0.7687], ["Si", 0.5589, 0.226, 0.616], ["O", 0.5556, 0.0196, 0.8097], ["Sc", 0.6128, 0.9134, 0.7616], ["Sc", 0.2921, 0.2081, 0.5821], ["O", 0.3753, 0.4295, 0.7115], ["O", 0.1502, 0.6463, 0.9748], ["Sc", 0.3592, 0.2801, 0.686], ["O", 0.1274, 0.995, 0.6412], ["Sc", 0.84, 0.0266, 0.7162], ["O", 0.4951, 0.188, 0.8592], ["O", 0.2864, 0.0372, 0.5654], ["O", 0.7958, 0.8957, 0.5017], ["O", 0.6401, 0.9711, 0.5469], ["O", 0.3567, 0.3768, 0.567], ["O", 0.6491, 0.1739, 0.9855], ["O", 0.9101, 0.8578, 0.5935], ["O", 0.9831, 0.6588, 0.5362], ["O", 0.2769, 0.6433, 0.8878], ["O", 0.7599, 0.6123, 0.7437], ["O", 0.5342, 0.7316, 0.6509], ["O", 0.8369, 0.3576, 0.9903], ["O", 0.6965, 0.911, 0.6315], ["Sc", 0.5063, 0.3406, 0.894], ["Sc", 0.5227, 0.8845, 0.8524], ["O", 0.4379, 0.6412, 0.7202], ["O", 0.1353, 0.5922, 0.8099], ["Si", 0.4019, 0.3592, 0.5199], ["O", 0.2389, 0.1973, 0.8039], ["Sc", 0.8647, 0.7795, 0.7447], ["Sc", 0.2784, 0.5305, 0.8358], ["O", 0.1444, 0.6131, 0.4629], ["O", 0.2603, 0.414, 0.9496], ["O", 0.2441, 0.0175, 0.7157], ["O", 0.7713, 0.3834, 0.7543], ["O", 0.1378, 0.4708, 0.5754], ["Sc", 0.0062, 0.5264, 0.8485], ["Si", 0.2285, 0.919, 0.872], ["O", 0.1403, 0.7747, 0.677], ["Sc", 0.147, 0.1196, 0.6818], ["O", 0.6961, 0.5066, 0.9481], ["O", 0.7237, 0.0977, 0.8502], ["O", 0.134, 0.0764, 0.9647], ["O", 0.6541, 0.0777, 0.4733], ["O", 0.6297, 0.2409, 0.799], ["O", 0.3258, 0.5722, 0.6506], ["O", 0.0067, 0.4628, 0.495], ["Si", 0.9579, 0.425, 0.6618], ["O", 0.1764, 0.2551, 0.897], ["Si", 0.6013, 0.1363, 0.8313], ["Sc", 0.8629, 0.9633, 0.8295], ["O", 0.8538, 0.3331, 0.6703], ["Sc", 0.6134, 0.5515, 0.5349], ["Sc", 0.6095, 0.6459, 0.9258], ["O", 0.0658, 0.9348, 0.5042], ["O", 0.0586, 0.3587, 0.6371], ["O", 0.4037, 0.6148, 0.8084], ["O", 0.7223, 0.7771, 0.9405], ["Sc", 0.3915, 0.7322, 0.5328], ["O", 0.0505, 0.313, 0.7725], ["O", 0.7055, 0.3025, 0.8985], ["O", 0.4975, 0.6339, 0.4963], ["O", 0.5524, 0.7845, 0.7993], ["Sc", 0.3082, 0.5237, 0.5933], ["O", 0.9102, 0.8804, 0.6987], ["Sc", 0.6101, 0.6458, 0.702], ["Sc", 0.6922, 0.3277, 0.9587], ["O", 0.0052, 0.4424, 0.7082], ["Si", 0.7029, 0.2628, 0.7581], ["Si", 0.066, 0.3559, 0.5863], ["O", 0.3378, 0.3712, 0.8733], ["O", 0.6618, 0.7013, 0.5814], ["O", 0.134, 0.2471, 0.5705], ["Sc", 0.0845, 0.7589, 0.8059], ["Si", 0.1891, 0.2873, 0.7713], ["O", 0.2157, 0.2509, 0.7241], ["Si", 0.3716, 0.9922, 0.7057], ["O", 0.9794, 0.1284, 0.7045], ["O", 0.5962, 0.9377, 0.9021], ["O", 0.0298, 0.6888, 0.7432], ["Sc", 0.8702, 0.5153, 0.5266], ["O", 0.14, 0.4699, 0.8809], ["Si", 0.3405, 0.5539, 0.6986], ["Sc", 0.1249, 0.6894, 0.9139], ["O", 0.2656, 0.2002, 0.644], ["O", 0.2317, 0.415, 0.7845], ["O", 0.6384, 0.5548, 0.6473], ["Si", 0.7203, 0.8966, 0.9154], ["Sc", 0.0877, 0.4986, 0.7584], ["O", 0.9386, 0.2054, 0.9402], ["Sc", 0.934, 0.2787, 0.7269], ["Sc", 0.7518, 0.4363, 0.6265], ["Sc", 0.8181, 0.1428, 0.9011], ["O", 0.7131, 0.6445, 0.874], ["O", 0.4435, 0.1207, 0.7084], ["O", 0.6962, 0.5077, 0.8131], ["O", 0.3632, 0.8622, 0.9728], ["Sc", 0.5642, 0.6242, 0.8344], ["O", 0.2138, 0.5889, 0.7194], ["O", 0.8892, 0.5197, 0.89], ["O", 0.1377, 0.8254, 0.5901], ["O", 0.9688, 0.737, 0.9447], ["O", 0.6182, 0.253, 0.7188], ["O", 0.8011, 0.8671, 0.875], ["O", 0.3408, 0.4294, 0.481], ["Sc", 0.2667, 0.917, 0.6111], ["O", 0.9327, 0.827, 0.7995], ["O", 0.426, 0.9949, 0.4959], ["O", 0.4735, 0.6769, 0.9586], ["O", 0.2261, 0.7772, 0.7575], ["O", 0.7458, 0.6148, 0.5009], ["O", 0.3632, 0.89, 0.8667], ["O", 0.8948, 0.5257, 0.6384], ["O", 0.7793, 0.0038, 0.9398], ["Sc", 0.4708, 0.0058, 0.5545], ["O", 0.4854, 0.3081, 0.6449], ["Sc", 0.3937, 0.7448, 0.7676], ["O", 0.4839, 0.5888, 0.5839], ["Sc", 0.243, 0.982, 0.5075], ["O", 0.6566, 0.7994, 0.7155], ["Sc", 0.8622, 0.7025, 0.8981], ["O", 0.7873, 0.3548, 0.5], ["O", 0.4113, 0.856, 0.5754], ["Sc", 0.1231, 0.5711, 0.5234], ["O", 0.9343, 0.3607, 0.57], ["O", 0.8072, 0.1759, 0.7521], ["Si", 0.5785, 0.1371, 0.6965], ["O", 0.6481, 0.0271, 0.7126], ["O", 0.5098, 0.3182, 0.9529], ["O", 0.9185, 0.5138, 0.7929], ["O", 0.5315, 0.4046, 0.5154], ["O", 0.8057, 0.1175, 0.5283], ["O", 0.2732, 0.6274, 0.5482], ["O", 0.677, 0.2814, 0.5997], ["Si", 0.7878, 0.5103, 0.7761], ["Sc", 0.7345, 0.4717, 0.8769], ["O", 0.6005, 0.1248, 0.6483], ["O", 0.741, 0.476, 0.5678], ["O", 0.3539, 0.231, 0.5112], ["O", 0.1567, 0.8847, 0.833], ["Sc", 0.0274, 0.8635, 0.6424], ["Sc", 0.0776, 0.1208, 0.9135], ["Si", 0.1518, 0.7181, 0.7205], ["Sc", 0.3704, 0.7609, 0.9162], ["Si", 0.5755, 0.6463, 0.615], ["Sc", 0.3022, 0.1893, 0.8568], ["O", 0.176, 0.095, 0.467], ["O", 0.4441, 0.9055, 0.7357], ["O", 0.0129, 0.6924, 0.8646], ["O", 0.555, 0.4942, 0.8793], ["Sc", 0.7442, 0.8535, 0.5807], ["O", 0.1965, 0.8452, 0.913], ["Si", 0.2236, 0.3822, 0.9047], ["O", 0.5112, 0.728, 0.8803], ["Sc", 0.016, 0.8225, 0.5482], ["Si", 0.7277, 0.0161, 0.511], ["O", 0.9436, 0.0692, 0.8705]]}, "definitions": "The barrier for holes is the channel's valence edge less the insulator's, and that for electrons is the insulator's conduction edge less the channel's. By our own rule, the glass's valence edge passes over one filled level for every 20 anions, which in oxides usually puts it 0.2 to 0.7 eV under the highest, and with nitrogen can put it further. Its conduction edge passes over up to as many empty levels that are spread over fewer than ten atoms.", "run_times": ["r²SCAN and HSE06 on the channel's crystal in our DFT code (8 atoms): 279 s on 16 vCPUs (AMD EPYC).", "melt, quench and vibrations of the glass with PET-MAD, 6 runs (106 atoms): 912 to 1,011 s each on 4 vCPUs (Intel Xeon).", "r²SCAN relaxation of the glass in our DFT code, 6 runs (106 atoms): 208 to 504 s each on 16 vCPUs (AMD EPYC, Intel Xeon).", "levels of the glass in our DFT code, once with HSE06 and twice with dielectric-dependent PBE0, 6 runs (106 atoms): 251 to 939 s each on 16 vCPUs (AMD EPYC, Intel Xeon).", "melt and quench of the insulator on the channel with PET-MAD, 10 runs (251 atoms): 614 to 1,369 s each on 16 vCPUs (AMD EPYC, Intel Xeon).", "r²SCAN relaxation of the stack in our DFT code, 10 runs (251 atoms): 253 to 1,105 s each on 16 vCPUs (AMD EPYC, Intel Xeon)."]}